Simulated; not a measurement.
{"formula": "EuVO2(SeO3)2", "space_group": "P-1", "property": "Bader charges", "method": {"name": "r²SCAN, with Bader's analysis of the density", "program": "our DFT code", "known_error": "In our tests on over 100 crystals, our DFT code's and VASP's mean charges of an element differed by 0.01 e in the median, and by about 0.3 e at most, in perchlorates, where our DFT code's match a calculation with all the electrons."}, "notes": ["Sites are numbered by element in the order of the structure's list, and are given only where an element's atoms differ by 0.05 e or more.", "A Bader charge is not an oxidation state: in a salt it's usually smaller, and in an alloy it also counts how the atoms share the space.", "Our own script averages the atoms' charges, and gives any maximum of the density on a bond between two like atoms of a non-metal or metalloid to those atoms.", "The remaining notes are on the crystal's structure and ground state.", "r²SCAN puts Eu's filled 4f levels too high, which narrows the gap of a compound of divalent Eu or closes it, and its volume can be 5% too small. It also binds trivalent Eu too weakly, by about 0.6 eV for each Eu atom beyond its usual error, in our test against measurement.", "Beside the open 4f shell of trivalent Ce, Eu or Yb, the gap in r²SCAN usually opens at the 4f levels, and was 4 to 8 times too narrow in our tests on five oxides.", "r²SCAN can choose the wrong magnetic order, or give one to a crystal that really has none."], "caution": "The crystal's structure or ground state is in some doubt; see the notes after the results.", "structure": {"cell": {"a": 6.766, "b": 7.085, "c": 13.534, "alpha": 89.16, "beta": 89.13, "gamma": 89.83}, "sites": [["Eu", "2i", 0.0765, 0.2493, 0.4315], ["Eu", "2i", 0.3765, 0.7536, 0.3631], ["V", "2i", 0.3665, 0.4658, 0.8844], ["V", "2i", 0.3892, 0.9827, 0.8833], ["Se", "2i", 0.0282, 0.2432, 0.1494], ["Se", "2i", 0.1057, 0.2419, 0.6607], ["Se", "2i", 0.2093, 0.7473, 0.0915], ["Se", "2i", 0.4518, 0.7449, 0.638], ["O", "2i", 0.0247, 0.5798, 0.396], ["O", "2i", 0.0251, 0.7545, 0.7302], ["O", "2i", 0.0339, 0.9224, 0.4008], ["O", "2i", 0.1021, 0.564, 0.8944], ["O", "2i", 0.1069, 0.9466, 0.8913], ["O", "2i", 0.2086, 0.7552, 0.2143], ["O", "2i", 0.2918, 0.746, 0.5419], ["O", "2i", 0.3011, 0.2405, 0.5804], ["O", "2i", 0.3038, 0.2507, 0.9259], ["O", "2i", 0.3613, 0.9384, 0.0594], ["O", "2i", 0.3631, 0.5554, 0.068], ["O", "2i", 0.3821, 0.0811, 0.3941], ["O", "2i", 0.3823, 0.4288, 0.3936], ["O", "2i", 0.406, 0.4316, 0.7672], ["O", "2i", 0.4254, 0.0516, 0.7694], ["O", "2i", 0.4338, 0.7499, 0.8818]], "relaxed_in": "r²SCAN", "starting_structure": "a measured one from the Crystallography Open Database"}, "values": {"mean_charges_e": {"Eu": 2.21, "V": 2.3, "Se": 2.13, "O": -1.1}, "charges_of_unlike_sites_e": {"O1": -1.2, "O2": -1.17, "O3": -1.2, "O4": -1.11, "O5": -1.1, "O6": -1.16, "O7": -1.18, "O8": -1.17, "O9": -0.93, "O10": -1.12, "O11": -1.11, "O12": -1.16, "O13": -1.17, "O14": -0.89, "O15": -0.9, "O16": -0.97}, "mean_basin_volumes_Å3": {"Eu": 14.7, "V": 6.8, "Se": 14.5, "O": 14.0}}, "ground_state": {"method": "r²SCAN", "program": "our DFT code", "energy_above_hull_meV_per_atom": 0, "magnetic_order": "ferromagnetic", "kind_of_order_is_decided_in_this_method": false}, "notes_on_the_results": {"notes": ["The remaining notes are on the crystal's structure and ground state.", "The crystal's relaxation began in space group P2_1/m with 48 atoms in the primitive cell, and didn't keep that symmetry.", "Its Eu has a moment of about 6 μB, which marks it as trivalent, or nearly so. The real trivalent ion has no moment in its ground state, since its orbital moment, which is left out here, cancels its spin. r²SCAN also puts its one empty majority-spin 4f level at or just above the Fermi level, which closes any real gap or makes it far too narrow.", "The magnetic order is undecided, since an order that lay near or below parallel spins in rougher runs has no final run on this structure."]}, "run_times": {"this_property": ["Our DFT code, r²SCAN single point with Bader charges (96 atoms, 32 k-points, spin-polarised): 37 min on 16 vCPUs (AMD EPYC)."]}}